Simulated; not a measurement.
{"formula": "FeNi3Pt", "space_group": "P-1", "property": "relaxed structure and formation energy", "method": {"name": "r²SCAN", "program": "dft", "known_error": "On magnetic metals in our tests, it missed measured formation enthalpies by 0.08 eV per atom and volumes by 2% on average. Its competing phases and elements may have used any of our builds. Put on one zero, their energies agreed within 0.13 meV per atom in nine of ten, but about one magnetic run in fifty ended in another state."}, "notes": ["A learned potential took the relaxation's first steps, and DFT finished it. No distortion of lower symmetry was looked for, except any that an order of spins or orbitals brings, so the crystal may be unstable against one.", "The values with spin–orbit coupling rest on a further run, with no atom moved and the spins started along c. All the others leave it out.", "The hull is built from a list of measured and predicted phases of these elements, in the same method. Most of those were relaxed by a learned potential and then loosely by DFT, which in a few left the potential's cell as it was.", "In our tests the cohesive energies of 22 transition metals missed by 0.4 eV per atom on average, and a compound carries its elements' errors in proportion.", "The states at the Fermi level are averaged over about 0.1 eV.", "A label such as Ni1 counts that element's sites, in the structure's order.", "The formation energy is relative to ferromagnetic bcc Fe, ferromagnetic fcc Ni and fcc Pt.", "Our list of phases has no other structure of this formula, so none was compared.", "r²SCAN puts the magnetic metals Cr, Fe and Co too low in energy beside many of their compounds, so one that has been made can seem unstable, most of all where that element is among its competing phases. In our tests, the formation energies of CoSb, Co₂P, Zr₂Co, HfCo₂, FeGe, FeSi and Cr₃Si lay about 0.1 to 0.2 eV per atom above measured ones, but those of Pt's alloys with Cr or Fe (CrPt₃, FePt, FePt₃ and Fe₃Pt) lay about as far below.", "r²SCAN can give a metal moments that are too large, or that the real one lacks, and can choose the wrong order."], "structure": {"cell": {"a": 4.435, "b": 4.442, "c": 6.777, "alpha": 70.75, "beta": 71.01, "gamma": 80.65}, "sites": [["Fe", "2i", 0.1733, 0.2367, 0.4447], ["Ni", "2i", 0.254, 0.757, 0.7444], ["Ni", "2i", 0.3579, 0.2447, 0.0504], ["Ni", "2i", 0.4453, 0.7483, 0.3573], ["Pt", "2i", 0.0478, 0.7346, 0.1591]], "relaxed_in": "r²SCAN", "before_relaxation": {"source": "a calculated one from the Alexandria database", "space_group": "P-1", "cell": {"a": 4.466, "b": 4.468, "c": 6.831, "alpha": 71.08, "beta": 70.95, "gamma": 80.81}, "sites": [["Fe", "2i", 0.1687, 0.2378, 0.4454], ["Ni", "2i", 0.2555, 0.7588, 0.7433], ["Ni", "2i", 0.3562, 0.2451, 0.0516], ["Ni", "2i", 0.4433, 0.7469, 0.3587], ["Pt", "2i", 0.0469, 0.7352, 0.1589]]}}, "values": {"formation_energy_eV_per_atom": -0.128, "energy_above_hull_meV_per_atom": 66, "cohesive_energy_eV_per_atom": 4.99, "band_gap_eV": 0.0, "states_at_fermi_level_per_eV_per_atom": 0.83, "unenhanced_sommerfeld_coefficient_mJ_per_K2_per_mol_of_atoms": 1.96, "density_g_per_cm3": 11.92, "volume_Å3_per_atom": 11.9, "magnetic_order": "ferromagnetic", "kind_of_order_is_decided_in_this_method": true, "net_moment_μB_per_formula_unit": 5.65, "formation_energy_with_spin_orbit_eV_per_atom": -0.126, "band_gap_with_spin_orbit_eV": 0.0, "states_at_fermi_level_with_spin_orbit_per_eV_per_atom": 0.83, "dimensions_of_bonding": 3, "is_polar": false, "nearest_neighbours_Å": {"Fe–Ni": 2.44, "Ni–Ni": 2.49, "Fe–Pt": 2.54}, "neighbours": {"Fe": "8 Ni at 2.44 to 2.63 Å, 2 Pt at 2.54 and 2.58 Å and 2 Fe at 2.57 and 2.76 Å [cuboctahedron]", "Ni1": "3 Fe (1 at 2.44, 1 at 2.48 and 1 at 2.60 Å), 6 Ni at 2.49 to 2.62 Å and 3 Pt (1 at 2.54, 1 at 2.60 and 1 at 2.63 Å) [cuboctahedron]", "Ni2": "7 Ni at 2.51 to 2.62 Å, 1 Fe at 2.52 Å and 4 Pt at 2.56 to 2.61 Å [cuboctahedron]", "Ni3": "4 Fe at 2.46 to 2.63 Å, 6 Ni at 2.49 to 2.60 Å and 2 Pt at 2.56 and 2.57 Å [cuboctahedron]", "Pt": "2 Fe at 2.54 and 2.58 Å, 9 Ni at 2.54 to 2.63 Å and 1 Pt at 2.70 Å [cuboctahedron]"}, "lowest_mixture_of_other_formulas": [{"formula": "FeNi2Pt", "space_group": "P4/mmm", "share_of_atoms": 0.8, "formation_energy_eV_per_atom": -0.242, "structure_is_from": "Alexandria"}, {"formula": "Ni", "share_of_atoms": 0.2}], "energy_above_that_mixture_meV_per_atom": 66}, "run_times": {"relaxation_and_ground_state": ["The learned potential PET-OMat, first guess at the structure, which DFT may not use (10 atoms): 9 s on 4 vCPUs (Intel Xeon).", "r²SCAN single point (10 atoms, 84 k-points, spin-polarised): 24 s on 4 vCPUs (AMD EPYC).", "r²SCAN single point, 27 runs: from 9 s (10 atoms, 440 k-points, light settings) to 78 s (20 atoms, 231 k-points, spin-polarised, light settings) on 16 vCPUs, summing to 16 min.", "r²SCAN relaxation, 3 runs (spin-polarised): from 41 s (10 atoms, 405 k-points, 5 steps) to 96 s (20 atoms, 210 k-points, 6 steps) on 16 vCPUs (AMD EPYC), summing to 3.2 min.", "r²SCAN single point (10 atoms, 440 k-points, spin-polarised, light settings): 3.8 min on 16 vCPUs (Intel Xeon).", "r²SCAN single point with band energies, 3 runs (10 atoms, 847 k-points, spin-polarised): from 49 s to 56 s (both of those: bands at 315 k-points) on 16 vCPUs (AMD EPYC), summing to 2.7 min.", "r²SCAN single point with density of states (10 atoms, 196 k-points, 1,568-point k-mesh for the density of states, spin-polarised): 30 s on 16 vCPUs (AMD EPYC).", "r²SCAN+SOC single point with density of states (10 atoms, 196 k-points, 1,568-point k-mesh for the density of states): 4.2 min on 16 vCPUs (Intel Xeon).", "Together these used 8.2 vCPU-hours."]}}